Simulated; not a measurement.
{"formula": "La2O2Se", "space_group": "P-3m1", "property": "point defect", "of": {"defect": "O on Se's site"}, "method": {"name": "HSE06 supercell at one k-point, with the atoms held where r²SCAN left them after a search in PBEsol, and corrected for its size", "program": "VASP 6.6.1, with our DFT code for the band gap and the permittivities, and pydefect 0.10.1 for the correction", "known_error": "This sort of defect wasn't checked systematically, but donors' levels deeper than 0.1 eV were 0.3 eV from measured ones on average, and anion vacancies' 0.5 eV."}, "notes": ["Charges from +2 to −2 were calculated, in a supercell of 50 atoms whose images lie 10.1 Å apart. There, at one mean-value k-point, away from Γ, VASP relaxed 18 defect structures with PBEsol, and then, with r²SCAN, the best at each charge that the defect held. A relaxation stops, often at its first step in the second functional, once it is predicted to gain under 4 meV more in the first or 8 meV in the second, and that gain is counted. One that runs out of steps may have up to 50 meV left. The size correction (after Kumagai and Oba) uses a static permittivity of 15.7 to 16.2 by axis.", "An electron that might trap itself beside it wasn't sought. Only the nearest neighbours are listed, so longer bonds may be left out.", "The remaining notes are on the crystal's structure and ground state.", "The gap in r²SCAN is typically 20 to 30% too narrow, by our tests."], "caution": "Some of these results are doubtful; see the notes after them.", "values": {"host_band_gap_eV": 3.38, "stable_charges": [0, -1], "transition_levels": [{"charges": "0/-1", "above_valence_band_eV": 3.28, "below_conduction_band_eV": 0.1}]}, "structure": {"cell": {"a": 4.093, "c": 7.172}, "sites": [["La", "2d", "1/3", "2/3", 0.2885], ["O", "2d", "1/3", "2/3", 0.6236], ["Se", "1a", 0, 0, 0]], "relaxed_in": "r²SCAN", "starting_structure": "a measured one from the Crystallography Open Database"}, "ground_state": {"method": "r²SCAN", "program": "our DFT code", "energy_above_hull_meV_per_atom": 0, "magnetic_order": "none"}, "notes_on_the_results": {"notes": ["VASP then ran HSE06 on two of the defect's structures and on the perfect cell, with the atoms held. Those are the states that were stable in r²SCAN or might become so, and the hybrid hasn't tested any other charge. The valence-band top is the perfect cell's highest level, moved by r²SCAN's step from its k-point to the true top, and the gap of 3.4 eV is HSE06's by our DFT code.", "As the Fermi level rises through the gap, the defect's charge goes from 0 to −1. (0/−1) lies 3.28 eV above the valence-band top and 0.10 eV below the conduction-band bottom. No positive state was found to be stable in the gap.", "Counting from the valence-band top, the study from r²SCAN's energies, in the same gap, has (0/−1) at 3.16 eV. Not all of that study's levels are settled.", "At a charge of 0, it has 3 La at 2.37 Å and 3 O at 2.95 to 2.97 Å, where Se had 6 La at 3.14 Å and 6 O at 3.59 Å (of which 3 La are now 4.03 Å away and 3 O are now 4.38 to 4.42 Å away), and lies 1.1 Å off the site. At a charge of −1, with one unpaired electron and 64% of the atoms' spin on five La, it has 3 La at 2.36 to 2.38 Å and 3 O at 2.92 to 2.97 Å, where Se had 6 La at 3.14 Å and 6 O at 3.59 Å (of which 3 La are now 4.05 to 4.11 Å away and 3 O are now 4.40 to 4.45 Å away), and lies 1.1 Å off the site.", "Much of the conduction-band bottom lies on La, whose 4f levels r²SCAN misplaces, so the defect's levels are less sure than usual.", "The level (0/−1) lies so near the conduction-band bottom that the charge −1 may not be stable. HSE06 often makes so wide a gap too narrow, by a few tenths of an eV or, in the widest, by over 2 eV, so levels may lie further from one edge or both than is given, and one just inside the true gap may be missed."]}, "run_times": {"this_property": ["Our DFT code, r²SCAN single point (5 atoms, 144 k-points): 4 s on 4 vCPUs (Intel Xeon 6975P-C).", "Our DFT code, HSE06 single point (5 atoms, 144 k-points): 18 s on 16 vCPUs (AMD EPYC).", "Our DFT code, r²SCAN single point with band energies (5 atoms, 196 k-points, bands at 4 k-points): 6 s on 4 vCPUs (Intel Xeon Platinum 8375C).", "Our DFT code, r²SCAN DFPT Γ-point phonons, permittivity and Born charges with their ground state (5 atoms, 196 k-points, further k-points of its own for the field's response): 12 s on 16 vCPUs (AMD EPYC).", "pydefect, finite-size charge corrections, 21 runs: 2 to 4 s each on 4 vCPUs, summing to 54 s.", "Its runs, timed or not, include those on the perfect crystal, and the semilocal search for the defect's structures."]}}